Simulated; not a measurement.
{"property": "adsorption energy", "adsorbate": "Hf(NMe2)4", "adsorbate_name": "tetrakis(dimethylamido)hafnium", "adsorbate_formula": "C8H24HfN4", "surface": "Pt(111), with a quarter layer of O in fcc hollows (2×2)", "series": ["Adsorption of Hf(NMe2)4 on metals with adsorbed O, changing the metal, with its usual cover of O"], "definition": "The energy of the slab with one adsorbate, less those of the relaxed clean slab and the free adsorbate, so that a negative one means binding. It has no zero-point, thermal or spin–orbit term.", "method": "Plane-wave PAW DFT, with a dipole correction and Gaussian smearing of 0.2 eV, extrapolated to none. r²SCAN+rVV10 relaxed the slabs at a cutoff of 570 eV with a shifted 2×2 mesh, and their energies are single points with a Γ-centred 3×3 mesh. rev-vdW-DF2 and vdW-DF2 each relaxed the lowest structure and its references again, with no search of its own (so a looser form may be lower in it) and with the slab scaled to its own lattice, at 510 eV (570 for vdW-DF2). The free adsorbate is in a box, at Γ with 0.01 eV of smearing, relaxed from a conformer that the learned potential OrbMol chose. The DFT code's cutoffs are the middle of a smooth edge, and its single points have its search for lower electronic states. The slab's runs have no spin.", "slab": "The slab was cut from the bulk crystal, with 4 atomic layers. The lowest 2 are held at the bulk's places. Its cell has 64 Pt and 4 O, and one adsorbate on one side, which is 0.94 per nm².", "search": "The learned potential PET-MAD with D3 and another learned potential proposed poses from 240 starts and 48 further moves. DFT took a few steps in 13 trials, and went on to relax 5. The search was for the whole molecule, and didn't look for its reactions, whose products may lie much lower. Starts were put in contact, so a barrier may lie between the gas and a structure here.", "known_errors": "This sort of face wasn't checked against measurements. On others r²SCAN+rVV10 mostly bound small adsorbates too strongly, with mean errors of 23% for atoms, radicals and CO on bare metals, 31% for other molecules there and 41% on bare conducting compounds. Against the RPA on its own structures, on Cu, Ru, Mo and TiN, r²SCAN+rVV10 bound molecules more strongly by 0.42 eV on average (44%, in 38 cases), and atoms and radicals by 0.45 eV (12%, in 17). rev-vdW-DF2 did so by 21% and 13%. In 70 random cases, two searches that were at least as thorough as this one differed by over 0.05 eV in five (by up to 1.2 eV, or about 50%), and in a sixth only one of them found a minimum with the molecule whole. So a lower structure is missed in a few per cent or more. In 25 cases, 1.3 to 2 times the area moved the energy by 0.02 eV on average (1%), and 0.19 at most. On ten metallic faces two more held layers moved CO's and O's energies by 0.06 eV on average (2%), and by 0.13 at most.", "doubts": ["Some of these results are doubtful; see the notes after them."], "adsorption_energy_eV": {"r²SCAN+rVV10": -3.27, "rev-vdW-DF2": -2.68, "vdW-DF2": -2.12}, "agreement": "The 3 functionals agree on the sign. They span 1.15 eV, or 35% of r²SCAN+rVV10's value.", "lower_product_from_another_start": {"about": "So in r²SCAN+rVV10 the whole adsorbate is at best metastable. The barrier to this wasn't calculated and may be high, and other products may lie lower.", "binding": "It is split into C8H23HfN4 (bonded to the surface's O and Pt) and H (bonded to the surface's Pt). Within the adsorbate 2 C–H bonds opened and 1 N–H bond formed. Within the slab 2 Pt–O bonds opened.", "energy_from_the_same_zero_eV": {"r²SCAN+rVV10": -3.95, "rev-vdW-DF2": -3.43, "vdW-DF2": -2.91}}, "in_r²SCAN+rVV10": {"geometry": {"about": "A bond here is a distance within 0.4 Å of the sum of two covalent radii, or 0.3 Å with H.", "binding": "Its Hf is bonded to 1 O of the surface; 2 of its N are each bonded to 1 Pt of the surface. Within the slab 2 Pt–O bonds opened.", "bonds_to_the_surface": {"adsorbate Hf (which had bonds to 4 N) to surface O (which had bonds to 3 Pt)": {"ang": [1.91], "bond_index_ICOBI": [1.15]}, "adsorbate N (which had bonds to 2 C and 1 Hf) to surface Pt (which had 1 O among its neighbours)": {"ang": [2.09, 2.11], "bond_index_ICOBI": [0.55, 0.48]}}, "height_of_its_lowest_N_over_the_outermost_O_ang": 1.01, "its_most_changed_bonds_free_and_adsorbed_ang": {"Hf–N": [[2.034, 2.434], [2.035, 2.219], [2.034, 2.093], [2.034, 2.06]], "C–N": [[1.445, 1.485], [1.445, 1.476], [1.449, 1.478], [1.449, 1.474]], "C–H": [[1.101, 1.086], [1.096, 1.086], [1.101, 1.093], [1.101, 1.093]]}, "largest_move_in_the_slab_but_for_H_ang": {"O": 2.18}, "shortest_distance_to_its_periodic_images_ang": 3.88}, "parts_of_the_energy_eV": {"straining_the_slab": 2.82, "straining_the_adsorbate": 3.64, "between_its_periodic_images_without_the_slab": -0.05, "joining_the_two_in_those_shapes": -9.68}, "rVV10's_term_within_the_whole_eV": -1.34, "bader_charges_e": {"net_on_the_adsorbate's_atoms": 0.86, "at_its_closest_bonds_before_and_after": {"adsorbate Hf (which had bonds to 4 N)": [2.4, 2.46], "surface O (which had bonds to 3 Pt)": [-0.74, -1.02], "adsorbate N (which had bonds to 2 C and 1 Hf)": [-1.27, -1.02], "surface Pt (which had 1 O among its neighbours)": [0.25, 0.21]}}, "dipole_of_the_free_adsorbate_debye": 0.01, "work_function_clean_and_covered_eV": [5.89, 4.28], "d_band_centre_of_the_clean_site_from_the_fermi_level_eV": {"Pt": -2.83}, "other_relaxed_structures": [{"binding": "Its Hf is bonded to 1 O and 1 Pt of the surface; 2 of its N are each bonded to 1 Pt of the surface. Within the slab 2 Pt–O bonds opened.", "closest_bonds": ["adsorbate Hf (which had bonds to 4 N) to surface O (which had bonds to 3 Pt), 1.92 Å", "adsorbate Hf (which had bonds to 4 N) to surface Pt (which had 1 O among its neighbours), 2.86 Å"], "energy_from_the_same_zero_eV": -3.08}], "structure": {"about": "In Å, from the slab's nearest atom, with z along the outward normal.", "cell_ang": [[11.102, 0.0, 0.0], [-5.551, 9.615, 0.0], [0.0, 0.0, 32.0]], "adsorbate": ["Hf 1.56 -0.32 1.05", "C 2.22 -3.73 0.89", "N 1.43 -2.64 0.31", "C 0.02 -2.96 0.66", "H 2.14 -3.67 1.98", "H 1.84 -4.71 0.58", "H 3.27 -3.68 0.61", "H -0.67 -2.23 0.24", "H -0.06 -2.92 1.75", "H -0.25 -3.97 0.34", "C 2.07 -1.78 3.86", "N 1.21 -1.10 2.92", "C -0.09 -0.83 3.49", "H 1.66 -2.75 4.17", "H 3.06 -1.96 3.43", "H 2.21 -1.19 4.78", "H -0.74 -0.34 2.76", "H -0.02 -0.17 4.37", "H -0.59 -1.76 3.82", "C 4.52 -1.19 0.78", "N 3.65 -0.08 0.34", "C 4.30 1.16 0.80", "H 4.21 -2.13 0.32", "H 4.45 -1.28 1.87", "H 5.56 -1.01 0.52", "H 4.39 1.11 1.89", "H 5.31 1.25 0.38", "H 3.71 2.04 0.54", "C 1.01 2.77 1.21", "N 1.54 1.60 1.87", "C 2.10 1.96 3.15", "H 0.49 2.48 0.29", "H 0.29 3.31 1.84", "H 1.80 3.49 0.94", "H 2.49 1.08 3.67", "H 2.91 2.69 3.05", "H 1.34 2.43 3.80"], "nearest_atoms_of_the_slab": ["O 0.00 0.00 0.00", "Pt 1.73 -2.49 -1.75", "Pt 3.20 -0.12 -1.73", "O 7.32 -0.88 -0.94", "O -1.02 -5.71 -0.95", "O -1.04 3.93 -0.93", "Pt -1.02 -2.48 -2.20", "Pt 4.53 -2.51 -2.17", "Pt 0.41 -4.87 -2.15", "Pt 1.77 2.30 -2.14", "Pt 4.53 2.26 -2.17", "Pt -1.03 2.27 -2.12", "Pt 5.89 -0.05 -2.17", "Pt 3.08 -4.86 -2.13", "Pt 0.40 -0.08 -1.95", "Pt 0.41 4.75 -2.07", "Pt -2.46 -4.88 -2.09", "Pt 7.31 2.32 -2.21", "Pt 7.30 -2.55 -2.07", "Pt -2.36 -0.04 -2.13"]}}, "as_the_other_functionals_relaxed_it": {"rev-vdW-DF2": {"lattice_longer_by_percent": 0.7, "bond_from_its_Hf_to_O_ang": 1.91}, "vdW-DF2": {"lattice_longer_by_percent": 4.9, "bond_from_its_Hf_to_O_ang": 1.93}}, "orbital_levels_from_the_vacuum_eV": {"about": "An empty level within 1.2 eV of the vacuum is left out.", "r²SCAN+rVV10": {"free_adsorbate": {"highest_filled": -4.74}}}, "notes_on_the_results": {"doubts": ["It counts as whole, but has 1 Hf–N bond stretched by over 18%, and so has gone part of the way to a reaction."]}, "runs_below": "They are those on the slab with its adsorbate, and any that ran out of memory. The references' had like inputs, and are left out with their warnings. The first steps were stopped after six on purpose, which the DFT code can call a failure.", "run_times": ["run in the DFT code that needed more memory: 73 s on 8 vCPUs (AMD EPYC).", "relaxations with a learned potential, and not DFT (105 atoms): 35 s on one shared H100.", "search for poses with the learned potential PET-MAD-S 1.6.0 and D3 (105 atoms): 1,733 s on 16 vCPUs (AMD EPYC).", "r²SCAN+rVV10 first steps from several poses in the DFT code, 4 runs (105 atoms): 1,271 to 1,722 s each on 8 vCPUs (AMD EPYC, Intel Xeon).", "r²SCAN+rVV10 relaxation, 5 runs (105 atoms): 417 to 2,022 s each on 8 vCPUs (AMD EPYC, Intel Xeon).", "r²SCAN+rVV10 single point, 3 runs (105 atoms): 816 to 1,501 s each on 16 vCPUs (AMD EPYC, Intel Xeon).", "rev-vdW-DF2 relaxation, 2 runs (105 atoms): 1,001 to 1,026 s each on 8 vCPUs (AMD EPYC, Intel Xeon).", "rev-vdW-DF2 single point, 2 runs (105 atoms): 130 to 263 s each on 16 vCPUs (Intel Xeon).", "vdW-DF2 relaxation, 2 runs (105 atoms): 1,180 to 1,341 s each on 8 vCPUs (AMD EPYC, Intel Xeon).", "vdW-DF2 single point, 2 runs (105 atoms): 186 to 355 s each on 16 vCPUs (Intel Xeon)."]}